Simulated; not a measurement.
{"conductor": "Ru (hcp)", "grain_boundary": "asymmetric 86° boundary (8 -9 1 5)/(4 -3 -1 -15)", "guest": "C", "series": ["One C atom in each repeat of the asymmetric 86° boundary (8 -9 1 5)/(4 -3 -1 -15) of Ru (hcp)"], "method_of_the_energies": "Plane-wave PAW DFT in our DFT code, at 0 K, without vibrations or spin–orbit coupling. The periodic cell has 234 atoms, and two boundaries about 15 Å apart, which an inversion makes alike. r²SCAN relaxed its atoms (to 0.015 eV/Å, on a coarser mesh, and without the program's test for saddles) and its third vector. The energies are single points on a mesh of 20 k-points in the whole zone, in a single layer along the normal, with a Gaussian smearing of 0.15 eV extrapolated to none, and with the search for lower electronic states on. Those in PBEsol and RPBE are on r²SCAN's structures, scaled evenly to each method's own bulk volume. The plane waves fade out smoothly around 540 eV in r²SCAN, 510 eV in PBEsol and 510 eV in RPBE. The segregation energy is the cost of moving the guest to the boundary from the perfect crystal, so a negative one favours the boundary. In the perfect crystal the guest has the lowest of 3 forms that r²SCAN relaxed, in holes that a learned potential proposed or in an atom's place. That cell is fixed, and has 144 sites and 66 k-points. Any of the host's atoms that are gained or lost count at the bulk's energy. The clean boundary has the same cutoffs and k-points.", "method_of_the_resistance": "Landauer transmission at zero bias between two semi-infinite perfect crystals, from plane-wave PAW DFT in our DFT code, in r²SCAN, PBEsol and LAK (the meta-GGA of Lebeda, Aschebrock and Kümmel), all on one structure. The junction's potential comes from a slab of 350 atoms, with about 15 Å or more of each crystal, k-points that span 38 Å or more, a Gaussian smearing of 0.1 eV and no search for lower electronic states. Each crystal's potential comes from a bulk run of its own. The plane waves fade out smoothly around 540 eV in r²SCAN, 510 eV in PBEsol and 570 eV in LAK. The conductance per area, G, is averaged over the electrons' energies at 300 K, with the atoms at rest, and is summed over 52 inequivalent k-points in r²SCAN, on a fixed mesh of 10×10. With G₁ and G₂ the perfect crystals' ballistic conductances, the specific resistance is 1/G − (1/G₁ + 1/G₂)/2, a formula that takes the arriving electrons' directions to be randomised. 1 fΩ m² is 10⁻¹⁵ Ω m². The junction is one boundary of the periodic cell, cut midway to the next on each side, and not relaxed again. The program's second, refined self-consistent run was left out.", "structure_found_by": "The clean boundary is the lowest that r²SCAN relaxed after a search on learned potentials. The learned potential PET-MAD relaxed one C atom in each of 161 of the boundary's holes, which gave 84 unlike sites that lie within 4 Å of its plane and beside a disturbed atom. This series takes that potential's three lowest, and others spread evenly over its ranks. This one was number 2 from the lowest, and r²SCAN relaxed it, with no annealing. The guests repeat with the cell.", "tests": "For three lone O and C atoms at such boundaries in Ru and Cu, finer meshes at the boundary changed the segregation energy by at most 0.025 eV (2.5%). A finer sum over k-points, with 15 Å of each crystal in place of 11, changed the added resistance by at most 3% of itself. Thicker grains weren't tested with a guest. Without one, grains about 1.7 times as thick changed the resistance by 7% in MoSi2, by 4% in Cu and by under 2% in seven other conductors. On 15 ordered grain boundaries in 11 conductors, 25 Å of each crystal in the slab changed the resistance by at most 0.5%. As a second code, SIESTA with TBtrans repeated 21 of our smaller general boundaries and faults in PBEsol, on the same structures and by the same formula. Of those, 9 had guests, and all were drawn at random. Our DFT code's whole resistance differed from SIESTA's by a median 0.9%, and by at most 19%.", "lab_check": "We found no usable measurement of what a known amount of an impurity adds to a boundary's resistance. On elemental metals' clean boundaries this method missed its lab check, as in earlier studies, since real polycrystals resisted up to several times as much. These energies haven't been compared with measurements.", "geometry": {"chosen": "At random, from the boundaries with unlike planes on the two sides that fit a small periodic cell, are turned by over 15° and lie over 10° from a symmetric one. It stands for a general boundary, but isn't a draw from a real film's.", "lower grain": {"plane": "(8 -9 1 5)", "along_x": "[0 -1 1 -2]"}, "upper grain": {"plane": "(4 -3 -1 -15)", "along_x": "[-2 -5 7 0]"}, "disorientation_deg": 86, "that_smallest_equivalent_rotation's_axis_from_the_boundary's_normal_deg": 52, "largest_strain_of_either_grain_in_the_plane_percent": 0.14, "r²SCAN_lattice_constants_A": [2.704, 2.704, 4.262]}, "guests_per_nm2": 0.97, "segregation_energy_eV": {"r²SCAN": -1.48, "PBEsol": -1.54, "RPBE": -1.31}, "resistance": {"r²SCAN": {"specific_resistance_fOhm_m2": 0.812, "conductance_per_fOhm_m2": 0.7033, "perfect_crystal's_ballistic_conductance_per_fOhm_m2": {"lower grain": 1.53, "upper grain": 1.76}, "percent_of_channels_reflected": {"lower grain": 54.2, "upper grain": 60.1}, "percent_that_must_reflect_for_want_of_a_channel_at_the_same_wavevector_of_this_cell": {"lower grain": 0.0, "upper grain": 13.0}, "change_in_the_resistance_on_every_other_k_point_percent": 0.2}, "PBEsol": {"specific_resistance_fOhm_m2": 0.813, "conductance_per_fOhm_m2": 0.7015, "perfect_crystal's_ballistic_conductance_per_fOhm_m2": {"lower grain": 1.53, "upper grain": 1.75}, "percent_of_channels_reflected": {"lower grain": 54.1, "upper grain": 60.0}, "percent_that_must_reflect_for_want_of_a_channel_at_the_same_wavevector_of_this_cell": {"lower grain": 0.0, "upper grain": 13.0}, "change_in_the_resistance_on_every_other_k_point_percent": 0.1}, "LAK": {"specific_resistance_fOhm_m2": 0.82, "conductance_per_fOhm_m2": 0.7004, "perfect_crystal's_ballistic_conductance_per_fOhm_m2": {"lower grain": 1.54, "upper grain": 1.77}, "percent_of_channels_reflected": {"lower grain": 54.4, "upper grain": 60.4}, "percent_that_must_reflect_for_want_of_a_channel_at_the_same_wavevector_of_this_cell": {"lower grain": 0.0, "upper grain": 13.0}, "change_in_the_resistance_on_every_other_k_point_percent": 0.4}}, "its_range_across_methods_as_percent_of_their_mean": 0.9, "resistivity_that_one_such_boundary_across_a_line_every_10_nm_would_add_uOhm_cm": {"r²SCAN": 8.12, "PBEsol": 8.13, "LAK": 8.2}, "the_clean_boundary": {"r²SCAN_energy_J_m2": 2.27, "specific_resistance_fOhm_m2": {"r²SCAN": 0.814, "PBEsol": 0.816, "LAK": 0.822}}, "added_resistance": {"fOhm_m2": {"r²SCAN": -0.002, "PBEsol": -0.003, "LAK": -0.002}, "as_percent_of_the_clean": {"r²SCAN": -0.2, "PBEsol": -0.3, "LAK": -0.3}, "agreement": "It's within our margin of 1.5% in every method.", "fOhm_m2_on_every_other_k_point": {"r²SCAN": -0.006, "PBEsol": -0.007, "LAK": -0.006}}, "the_boundary": {"about": "In r²SCAN, against the perfect crystal with as many atoms. An atom is disturbed if its dozen or so nearest neighbours lie, as a root mean square, over 0.26 Å from their places on either side. Those counts, the distances and the holes are of the host's atoms alone. A guest's neighbours reach to 1.25 times its shortest bond to another element, allowing for the atoms' sizes.", "guests": [{"height_over_the_boundary's_plane_A": -1.3, "neighbours_A": [["Ru", 1.98], ["Ru", 2.05], ["Ru", 2.06], ["Ru", 2.08], ["Ru", 2.15]], "Voronoi_volume_A3": 9.4, "Bader_charge_e": -0.79}], "the_guest_in_the_bulk": {"sort": "an added atom", "neighbours_A": [["Ru", 2.0], ["Ru", 2.0], ["Ru", 2.0], ["Ru", 2.0], ["Ru", 2.0], ["Ru", 2.0]], "Voronoi_volume_A3": 8.0, "Bader_charge_e": -0.9}, "farthest_that_a_host_atom_moved_A": 0.14, "with_the_guests": {"repeat's_area_A2": 103.6, "excess_volume_A3_per_A2": 0.37, "disturbed_atoms_per_nm2": 38.6, "thickness_of_their_layer_A": 6.7, "change_in_pairs_within_3.24_A_per_nm2": {"Ru–Ru": -21.2}, "shortest_distances_A": {"Ru–Ru": {"here": 2.38, "in_the_bulk": 2.64}}, "roomiest_hole's_distance_to_its_atoms_A": {"here": 2.19, "in_the_bulk": 1.89}}, "clean": {"repeat's_area_A2": 103.6, "excess_volume_A3_per_A2": 0.33, "disturbed_atoms_per_nm2": 38.6, "thickness_of_their_layer_A": 6.7, "change_in_pairs_within_3.24_A_per_nm2": {"Ru–Ru": -19.3}, "shortest_distances_A": {"Ru–Ru": {"here": 2.38, "in_the_bulk": 2.64}}, "roomiest_hole's_distance_to_its_atoms_A": {"here": 2.19, "in_the_bulk": 1.89}}}, "structure": {"repeat_in_the_plane_A": [[9.7382, 0.0, 0.0], [0.3638, 10.6345, 0.0]], "lower_crystal": {"fills_the_heights_below_A": -0.13, "vectors_A": [[9.7382, 0.0, 0.0], [0.3638, 10.6345, 0.0], [1.1266, -2.4437, 0.2608]], "atoms_A": [["Ru", 5.617, 1.09, -0.022], ["Ru", 4.123, 0.629, 2.108]]}, "atoms_between_A": [["Ru", 5.619, 1.089, -0.021], ["Ru", 4.483, 9.546, 0.021], ["Ru", 7.108, 9.277, 0.233], ["Ru", 5.615, 7.1, 0.285], ["Ru", 8.234, 6.833, 0.505], ["Ru", 6.734, 4.659, 0.545], ["Ru", 9.359, 4.392, 0.764], ["Ru", 7.86, 2.218, 0.802], ["Ru", 0.744, 1.953, 1.02], ["Ru", 9.349, 10.406, 1.061], ["Ru", 2.238, 10.138, 1.291], ["Ru", 0.742, 7.96, 1.319], ["Ru", 3.365, 7.695, 1.533], ["Ru", 1.871, 5.518, 1.587], ["Ru", 4.498, 5.252, 1.814], ["Ru", 2.998, 3.077, 1.845], ["Ru", 5.618, 2.813, 2.052], ["Ru", 4.13, 0.629, 2.114], ["Ru", 6.738, 0.367, 2.311], ["Ru", 5.617, 8.825, 2.368], ["Ru", 8.233, 8.548, 2.584], ["Ru", 6.748, 6.375, 2.639], ["Ru", 9.364, 6.105, 2.833], ["Ru", 7.873, 3.924, 2.913], ["Ru", 0.757, 3.672, 3.108], ["Ru", 8.994, 1.486, 3.153], ["Ru", 1.897, 1.228, 3.348], ["Ru", 0.756, 9.68, 3.432], ["Ru", 3.382, 9.412, 3.636], ["Ru", 1.856, 7.251, 3.676], ["Ru", 4.498, 6.981, 3.865], ["Ru", 2.99, 4.817, 3.95], ["Ru", 5.618, 4.53, 4.162], ["Ru", 4.114, 2.358, 4.186], ["Ru", 6.709, 2.068, 4.411], ["Ru", 5.61, 10.511, 4.474], ["Ru", 8.216, 10.283, 4.64], ["Ru", 6.742, 8.092, 4.756], ["Ru", 9.363, 7.814, 4.929], ["Ru", 7.871, 5.638, 4.991], ["Ru", 0.765, 5.402, 5.23], ["Ru", 9.008, 3.248, 5.243], ["Ru", 0.36, 0.782, 5.4], ["Ru", 1.874, 2.967, 5.482], ["Ru", 3.0, 0.508, 5.688], ["Ru", 1.89, 8.972, 5.77], ["Ru", 3.015, 6.542, 5.956], ["Ru", 4.525, 8.68, 6.043], ["Ru", 5.591, 6.26, 6.204], ["Ru", 4.123, 4.005, 6.301], ["Ru", 6.786, 3.74, 6.499], ["Ru", 5.249, 1.608, 6.627], ["Ru", 7.859, 1.356, 6.626], ["Ru", 9.276, 9.519, 6.849], ["Ru", 6.671, 9.847, 6.897], ["Ru", 7.868, 7.337, 7.084], ["Ru", 0.836, 7.155, 7.283], ["C", 1.976, 0.247, 7.357], ["Ru", 9.012, 4.974, 7.377], ["Ru", 1.891, 4.644, 7.494], ["Ru", 2.856, 2.15, 7.829], ["Ru", 0.292, 1.251, 7.952], ["Ru", 4.03, 5.766, 8.188], ["Ru", 4.083, 10.208, 8.231], ["Ru", 6.599, 5.406, 8.41], ["Ru", 5.666, 8.022, 8.557], ["Ru", 1.357, 9.528, 8.593], ["Ru", 5.191, 3.361, 8.613], ["Ru", 6.732, 1.018, 8.84], ["Ru", 8.019, 3.15, 8.901], ["Ru", 8.166, 9.055, 9.018], ["Ru", 0.818, 3.271, 9.193], ["Ru", 3.111, 7.847, 9.367], ["Ru", 0.414, 7.314, 9.714], ["Ru", 4.525, 1.408, 9.958], ["Ru", 7.669, 6.778, 10.034], ["Ru", 1.997, 0.879, 10.076], ["Ru", 9.074, 0.302, 10.323], ["Ru", 4.997, 6.064, 10.389], ["Ru", 2.334, 5.449, 10.393], ["Ru", 9.408, 4.961, 10.637], ["Ru", 6.792, 10.262, 10.787], ["Ru", 4.219, 9.65, 10.876], ["Ru", 6.8, 4.234, 10.909], ["Ru", 1.585, 9.132, 11.137], ["Ru", 4.203, 3.705, 11.207], ["Ru", 1.641, 3.13, 11.5], ["Ru", 8.738, 8.598, 11.51], ["Ru", 8.676, 2.548, 11.632], ["Ru", 6.084, 7.95, 11.709], ["Ru", 3.43, 7.346, 11.942], ["Ru", 6.096, 1.932, 11.987], ["Ru", 0.844, 6.727, 12.206], ["Ru", 3.44, 1.295, 12.249], ["Ru", 0.823, 0.733, 12.471], ["Ru", 7.936, 6.13, 12.498], ["Ru", 7.953, 0.162, 12.768], ["Ru", 5.321, 5.514, 12.812], ["Ru", 2.712, 4.945, 12.961], ["Ru", 5.659, 10.147, 13.063], ["Ru", 9.816, 4.342, 13.196], ["Ru", 3.072, 9.589, 13.289], ["Ru", 7.21, 3.746, 13.477], ["Ru", 0.467, 8.988, 13.59], ["Ru", 4.576, 3.152, 13.753], ["Ru", 7.57, 8.376, 13.827], ["Ru", 1.952, 2.559, 14.057], ["Ru", 4.945, 7.778, 14.081], ["Ru", 9.08, 1.986, 14.297], ["Ru", 2.328, 7.175, 14.325], ["Ru", 6.454, 1.378, 14.548], ["Ru", 9.45, 6.582, 14.562], ["Ru", 3.828, 0.787, 14.838], ["Ru", 6.826, 5.996, 14.861], ["Ru", 1.203, 0.198, 15.066], ["Ru", 4.192, 5.396, 15.143], ["Ru", 8.695, 10.23, 15.345], ["Ru", 1.579, 4.81, 15.356]], "upper_crystal": {"fills_the_heights_above_A": 15.489, "vectors_A": [[-9.7382, 0.0, 0.0], [-0.3638, -10.6345, 0.0], [-2.6212, -0.5951, 0.2604]], "atoms_A": [["Ru", 1.58, 4.81, 15.381], ["Ru", 1.957, 2.568, 14.035]]}}, "run_times": ["relaxations of the guest in the boundary's holes, on the learned potential PET-MAD (234 atoms): 851 s on 32 vCPUs (AMD EPYC).", "r²SCAN relaxation of the boundary with its guest, in our DFT code (234 atoms): 23 s on one H200.", "r²SCAN single points of the grains' perfect crystals, in our DFT code, 2 runs (2 atoms): 8 to 21 s each on one H200.", "r²SCAN relaxation of the clean boundary, in our DFT code (232 atoms): 12 s on one H200.", "relaxations of the guest in the perfect crystal's holes, on the learned potential PET-MAD (145 atoms): 63 s on 16 vCPUs (Intel Xeon).", "r²SCAN relaxation of the guest in the perfect crystal, in our DFT code, 3 runs (144 to 145 atoms): 190 to 307 s each on 16 vCPUs (AMD EPYC).", "r²SCAN single point of the perfect supercell, in our DFT code (144 atoms): 56 s on 16 vCPUs (AMD EPYC).", "r²SCAN single point of the guest in the perfect crystal, in our DFT code (145 atoms): 96 s on one H200.", "r²SCAN single point of the perfect supercell, in our DFT code (144 atoms): 72 s on one H200.", "PBEsol relaxation of the bulk, in our DFT code (2 atoms): 8 s on 16 vCPUs (AMD EPYC).", "PBEsol single point of the guest in the perfect crystal, in our DFT code (145 atoms): 54 s on one H200.", "PBEsol single point of the perfect supercell, in our DFT code (144 atoms): 40 s on one H200.", "RPBE relaxation of the bulk, in our DFT code (2 atoms): 9 s on 16 vCPUs (AMD EPYC).", "RPBE single point of the guest in the perfect crystal, in our DFT code (145 atoms): 67 s on one H200.", "RPBE single point of the perfect supercell, in our DFT code (144 atoms): 44 s on one H200.", "r²SCAN single point of the bicrystal with its guests, in our DFT code (234 atoms): 189 s on one H200.", "PBEsol single point of the bicrystal with its guests, in our DFT code (234 atoms): 85 s on one H200.", "PBEsol single points of the grains' perfect crystals, in our DFT code (2 atoms): 9 s on one H200.", "RPBE single point of the bicrystal with its guests, in our DFT code (234 atoms): 52 s on one H200.", "RPBE single points of the grains' perfect crystals, in our DFT code (2 atoms): 10 s on one H200.", "r²SCAN single point of the bicrystal, in our DFT code (232 atoms): 176 s on one H200.", "PBEsol single point of the bicrystal, in our DFT code (232 atoms): 81 s on one H200.", "RPBE single point of the bicrystal, in our DFT code (232 atoms): 50 s on one H200.", "r²SCAN transmission in our DFT code, 2 runs (349 to 350 atoms): 325 to 344 s each on one H200.", "PBEsol transmission in our DFT code, 2 runs (349 to 350 atoms): 299 to 302 s each on one H200.", "LAK transmission in our DFT code, 2 runs (349 to 350 atoms): 367 to 375 s each on one H200.", "r²SCAN relaxation of the boundary with its guests taken out again, in our DFT code (232 atoms): 21 s on one H200."]}